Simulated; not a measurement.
{"formula": "CsNiHfS3", "space_group": "P-1", "property": "Bader charges", "method": {"name": "r²SCAN, with Bader's analysis of the density", "program": "our DFT code", "known_error": "In our tests on over 100 crystals, our DFT code's and VASP's mean charges of an element differed by 0.01 e in the median, and by about 0.3 e at most, in perchlorates, where our DFT code's match a calculation with all the electrons."}, "notes": ["Sites are numbered by element in the order of the structure's list, and are given only where an element's atoms differ by 0.05 e or more.", "A Bader charge is not an oxidation state: in a salt it's usually smaller, and in an alloy it also counts how the atoms share the space.", "Our own script averages the atoms' charges, and gives any maximum of the density on a bond between two like atoms of a non-metal or metalloid to those atoms.", "The values leave out spin–orbit coupling.", "The remaining notes are on the crystal's structure and ground state.", "r²SCAN's large moments can open a gap in a chalcogenide or pnictide of Fe, Co or Ni that is really a metal, as FeSe is, though a real gap may also be over twice as wide.", "r²SCAN can choose the wrong magnetic order, or give one to a crystal that really has none."], "structure": {"cell": {"a": 3.727, "b": 9.114, "c": 9.594, "alpha": 63.87, "beta": 89.81, "gamma": 89.65}, "sites": [["Cs", "2i", 0.2431, 0.2706, 0.2556], ["Ni", "2i", 0.2199, 0.42, 0.5921], ["Hf", "2i", 0.2461, 0.8139, 0.1622], ["S", "2i", 0.2519, 0.3689, 0.8513], ["S", "2i", 0.2526, 0.9798, 0.8577], ["S", "2i", 0.2678, 0.7037, 0.4494]], "relaxed_in": "r²SCAN", "starting_structure": "a calculated one from the Alexandria database"}, "values": {"mean_charges_e": {"Cs": 0.82, "Ni": 0.44, "Hf": 2.21, "S": -1.16}, "charges_of_unlike_sites_e": {"S1": -1.19, "S2": -1.26, "S3": -1.02}, "mean_basin_volumes_Å3": {"Cs": 35.5, "Ni": 12.3, "Hf": 12.3, "S": 27.8}}, "ground_state": {"method": "r²SCAN", "program": "our DFT code", "energy_above_hull_meV_per_atom": 0, "magnetic_order": "antiferromagnetic"}, "notes_on_the_results": {"notes": ["The remaining notes are on the crystal's structure and ground state.", "The crystal's relaxation began in space group P2_1/m with 12 atoms in the primitive cell, and didn't keep that symmetry.", "Against the structure on which the magnetic orders were first compared, the lowest one's relaxation shifts atoms by up to 0.11 Å."]}, "run_times": {"this_property": ["Our DFT code, r²SCAN single point with Bader charges (24 atoms, 72 k-points, spin-polarised): 37 s on 16 vCPUs (AMD EPYC)."]}}